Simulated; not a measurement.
{"formula": "MgPd3Sn", "space_group": "C2/c", "property": "orbital make-up of the electronic states", "method": {"name": "r²SCAN, with Löwdin's projections of the states", "program": "our DFT code", "known_error": "In our tests on 61 crystals, our DFT code and VASP agreed within 0.05 eV on a centre and 1 point on a share nine times in ten, but another choice of orbitals often changes a share by 10 to 60% of itself, and typically moves a centre by 0.1 eV, or by 0.3 for an early metal's d and 0.7 for a metal's p."}, "notes": ["Our DFT code projects the states on free atoms' orbitals, made orthogonal by Löwdin's method, and our own script averages over energy, so counts and shares are approximate.", "A shell's centre is the mean energy of the middle 80% of its filled states, over all its element's atoms, and its marks are the means around their 10% and 90% points. Its count includes its share of the bonds, so a formally empty shell has one too.", "Energies are from the Fermi level, and states are counted down to −12 eV, or −17 for Sn 5s and Sn 5p. A shell may have gaps between its marks, so its centre is a mean and needn't be a level. Weight in a distant band can pull a mark far out, and the centre too.", "Densities of states are of both spins, and are converged to about 5%, except beside narrow peaks and in dips. Those at the Fermi level are averaged over about 0.1 eV, so beside a steep edge they take in its tail.", "The rest of the states lies in shells that aren't named, such as most elements' outer s, or in no orbital, as between the atoms. Most metals' empty p shells aren't projected on, so their neighbours' counts and shares take in part of that weight.", "These states are calculated without spin–orbit coupling, which would split Sn 5p."], "values": {"filled_shells": {"Pd 4d": {"electrons_per_atom": 9.5, "centre_eV": -3.04, "lower_mark_eV": -4.7, "upper_mark_eV": -1.4}, "Sn 5s": {"electrons_per_atom": 1.4, "centre_eV": -8.34, "lower_mark_eV": -9.6, "upper_mark_eV": -2.6}, "Sn 5p": {"electrons_per_atom": 3.0, "centre_eV": -3.81, "lower_mark_eV": -5.9, "upper_mark_eV": -0.6}}, "states_at_the_fermi_level_per_eV_per_atom": 0.31, "mean_states_per_eV_per_atom_in_ranges_from_the_fermi_level": {"−1.5 to 0 eV": 0.55, "−0.3 to 0 eV": 0.33, "0 to 0.3 eV": 0.31, "0 to 1.5 eV": 0.29}, "shares_at_the_fermi_level_percent": {"Pd 4d": 39, "Sn 5p": 30, "Sn 5s": 4, "the rest": 26}, "states_at_the_fermi_level_per_eV_per_atom_of_its_element": {"Pd 4d": 0.21, "Sn 5s": 0.065, "Sn 5p": 0.47}}, "structure": {"cell": {"a": 4.61, "b": 15.349, "c": 4.603, "beta": 90.32}, "sites": [["Mg", "4e", 0, 0.1443, 0.25], ["Pd", "4e", 0, 0.5546, 0.25], ["Pd", "4e", 0, 0.7497, 0.25], ["Pd", "4e", 0, 0.945, 0.25], ["Sn", "4e", 0, 0.3559, 0.25]], "relaxed_in": "r²SCAN", "starting_structure": "a calculated one from the Alexandria database"}, "ground_state": {"method": "r²SCAN", "program": "our DFT code", "energy_above_hull_meV_per_atom": 33, "magnetic_order": "none"}, "notes_on_the_results": {"notes": ["Within 1.5 eV of the Fermi level the density of states, per eV and atom and averaged over about 0.1 eV, is highest (1.37) at the lower end of that range. Within 1.5 eV of the Fermi level it is lowest (0.23) at the upper end of that range.", "The remaining notes are on the crystal's structure and ground state.", "The crystal's structure is within 0.1 Å of space group Cmcm."]}, "run_times": {"this_property": ["Our DFT code, r²SCAN single point with density of states (10 atoms, 8×8×8 k-mesh, 3,150-point k-mesh for the density of states): 64 s on 16 vCPUs (AMD EPYC)."]}}